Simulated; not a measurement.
{"formula": "NpSiH", "space_group": "Cmcm", "property": "Bader charges", "method": {"name": "r²SCAN, with Bader's analysis of the density", "program": "our DFT code", "known_error": "In our tests on over 100 crystals, our DFT code's and VASP's mean charges of an element differed by 0.01 e in the median, and by about 0.3 e at most, in perchlorates, where our DFT code's match a calculation with all the electrons."}, "notes": ["A Bader charge is not an oxidation state: in a salt it's usually smaller, and in an alloy it also counts how the atoms share the space.", "Our own script averages the atoms' charges, and gives any maximum of the density on a bond between two like atoms of a non-metal or metalloid to those atoms.", "Electrons between the atoms, as in an electride, count as an atom's unless the density has a maximum there.", "The values leave out spin–orbit coupling.", "The remaining notes are on the crystal's structure and ground state.", "A partly filled 5f shell has several states in r²SCAN, and a calculation can end in one that is up to 0.1 eV per atom above the lowest, with another gap and another ranking of the magnetic orders. In our tests, r²SCAN's volumes for metals with moments on uranium, plutonium or americium ran from 6% too small to 15% too large.", "The ground state's moments on neptunium are the spins alone, without the orbital moments that spin–orbit coupling brings. The real moments on neptunium, and their order, may be quite different, and in many such metals they vanish.", "DFT can miss strong correlation in the 5f bands of neptunium, so the real states at the Fermi level may be quite different.", "r²SCAN can give a metal moments that are too large, or that the real one lacks, and can choose the wrong order."], "caution": "The crystal's structure or ground state is in some doubt; see the notes after the results.", "structure": {"cell": {"a": 4.137, "b": 11.295, "c": 3.965}, "sites": [["Np", "4c", 0, 0.1511, 0.25], ["Si", "4c", 0, 0.4406, 0.25], ["H", "4c", 0, 0.7443, 0.25]], "relaxed_in": "r²SCAN", "starting_structure": "a calculated one from the Alexandria database"}, "values": {"mean_charges_e": {"Np": 1.46, "Si": -0.86, "H": -0.61}, "mean_basin_volumes_Å3": {"Np": 20.1, "Si": 20.2, "H": 6.0}}, "ground_state": {"method": "r²SCAN", "program": "our DFT code", "energy_above_hull_meV_per_atom": 0, "magnetic_order": "ferromagnetic", "kind_of_order_is_decided_in_this_method": false}, "notes_on_the_results": {"notes": ["The remaining notes are on the crystal's structure and ground state.", "The magnetic order is undecided, since the lowest states are too close to rank with confidence.", "Spin–orbit coupling takes the ground state's density of states at the Fermi level from 0.22 to 0.27 per eV per atom."]}, "run_times": {"this_property": ["Our DFT code, r²SCAN single point with Bader charges (6 atoms, 1,152 k-points, spin-polarised): 31 s on 16 vCPUs (Intel Xeon)."]}}